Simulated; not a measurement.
{"material": "amorphous SiO₂/largely crystalline HfO₂ with an oxide layer of 75% Ho and 25% Nb", "family": "dipole layers between amorphous silica and largely crystalline hafnia", "design": {"dopant": "Nb", "codopant": "Ho", "share": 75}, "added_cations_1e14_per_cm2": {"Ho": 5.44, "Nb": 1.81}, "method": "Learned potentials made this structure. NEP89 quenched the two films, and PET-MAD relaxed them, and then, with every mass set to 25 u, melted the middle of the stack at 5000 K, held it at 3200 K for 4.5 ps, cooled it to 1400 K in 9 ps and then to 100 K, and relaxed it. r²SCAN in our DFT code at 500 eV (PAW, Γ point, dipole correction) then relaxed it for up to 12 steps, towards 0.12 eV/Å. Atoms tagged 0 stayed where the potentials put them, and those tagged 2 moved as one body. The undoped stacks' and crystalline oxides' values were calculated beforehand in our DFT code, with the same PAW files. A threshold shift is the vacuum step of a blank, which is the same stack with a layer of HfO₂, less this stack's. The learned potential is poor for open 4f shells, so it melted Y in place of Ho, and only the DFT relaxation tells the two apart. There Ho is trivalent, with its 4f electrons held in the core, so their levels are left out of the gap.", "check_against_measurements": "This method missed its check: for six elements, differences between mean shifts were 0.32 V off, where 0.25 was allowed and predicting no change gives 0.44. That supports a large change's direction, and not its size. The other quantities are unchecked. No measured shift was compared for Ho. No measured shift was compared for Nb.", "limits": "There is no silicon channel, gate metal or fixed charge, and the layer was put at the interface by hand. The potentials have no explicit long-range electrostatics. PET-MAD's energies favour large dipoles more than r²SCAN's do, so it probably exaggerates differences between layers. The slab's free faces can set its gap. The melt's height is fixed by an assumed volume for each oxide, which the added thickness mostly repeats.", "note": "This is one small glass. Its step scatters from glass to glass by 0.6 to 1.2 V, depending on the layer, so only the mean of many is a prediction. A state's shares are as our DFT code divides it among the atoms, and another division would give other shares.", "caution": "Some of these results are doubtful; see the notes after them.", "zero_of_the_shifts": "The blank only adds HfO₂ to HfO₂, which should shift nothing, yet its vacuum step lies 0.26 ± 0.05 V from that of the stack with no layer, for an unknown cause. So the zero of these shifts is unsure by about that much, and those from the blank were mostly more negative than the measured ones.", "threshold_shift_of_all_cells_V": {"mean": -0.393, "standard_error": 0.077, "cells": 127, "mean_from_the_stack_with_no_layer": -0.137}, "r2SCAN": {"vacuum_step_hafnia_less_silica_eV": -2.184, "slab_gap_eV": 3.334, "highest_filled_state_shares": {"O": 0.95, "Si": 0.03, "Hf": 0.0, "Ho": 0.02, "Nb": 0.0}, "lowest_empty_state_shares": {"O": 0.39, "Si": 0.0, "Hf": 0.49, "Ho": 0.01, "Nb": 0.11}, "threshold_shift_V": 0.789, "largest_force_left_eV_per_angstrom": 0.381, "dopants": {"Ho": {"effective_coordination_number": 5.01, "oxygen_bond_angstrom": 2.221, "share_of_its_oxygens_on_Si": 0.52, "share_of_its_oxygens_on_Hf": 0.41}, "Nb": {"effective_coordination_number": 4.52, "oxygen_bond_angstrom": 1.911, "share_of_its_oxygens_on_Si": 0.1, "share_of_its_oxygens_on_Hf": 0.6}}, "Si_O_Si_bridges": 42, "oxygens_on_one_Si": 12, "O_O_bonds": 0}, "structure_from_the_learned_potentials": {"cell_angstrom": [10.5, 10.5, 29.0], "elements": "O O Si O Si O O O O O Si Si O O O O O O O Si O O Si O O O O O Si O O O O Si O Si O Si O O Si O O O Si O O O Si O Si Si Si Si Si O O O O O O O O O Si Si Si Si O Si O Si O O O Hf O O O O O O O Hf Hf O O O O O Hf Hf O O O O O O Hf Hf O O Hf O Hf O O Hf Hf O Hf Hf O O Hf O Hf O O Hf O O O O O O Hf O Hf O O Hf O O O Hf O Hf Hf O O Hf Hf O O O Ho O O O O O Ho Nb O O Ho O O O O O Ho Nb Ho Ho", "tags": "1110110010000111110001001100101010111010100110110100000000110000011111112122121211122221112122111121111112211221122212222121222211221112112221121111111111111111111111", "positions_angstrom": [[4.333, 4.734, 10.861], [10.454, 4.077, 9.409], [1.802, 0.631, 9.295], [2.556, 7.418, 8.504], [10.346, 2.84, 10.499], [6.94, 1.982, 13.018], [2.048, 0.667, 7.677], [3.734, 3.728, 5.743], [1.475, 9.593, 9.614], [0.396, 8.59, 7.459], [4.088, 7.032, 8.153], [5.14, 9.681, 6.624], [4.251, 5.845, 7.066], [2.054, 1.312, 12.822], [5.93, 7.9, 12.546], [6.978, 1.13, 15.674], [0.362, 7.265, 9.783], [0.461, 8.014, 12.375], [7.866, 5.01, 7.354], [4.957, 4.532, 6.428], [5.914, 10.472, 7.826], [8.201, 0.054, 9.109], [1.022, 4.642, 8.317], [4.654, 8.32, 7.363], [6.418, 1.59, 10.37], [6.404, 8.937, 10.03], [7.579, 8.41, 7.655], [7.849, 2.363, 8.093], [7.85, 1.67, 14.376], [9.134, 9.117, 5.582], [10.323, 3.148, 12.098], [1.551, 3.405, 7.405], [6.844, 4.415, 9.653], [1.189, 8.236, 8.807], [8.108, 9.276, 12.08], [0.509, 6.781, 11.354], [6.593, 5.663, 11.69], [7.139, 3.821, 8.174], [1.964, 5.986, 11.519], [9.204, 5.132, 5.211], [2.738, 4.819, 10.722], [6.347, 9.361, 5.549], [3.873, 10.435, 5.951], [2.356, 5.003, 9.154], [6.587, 9.093, 11.658], [7.524, 7.031, 5.468], [8.187, 6.627, 13.75], [0.584, 1.567, 9.808], [2.306, 0.413, 6.093], [3.05, 1.054, 10.238], [7.704, 5.474, 5.806], [7.001, 9.549, 8.649], [0.225, 5.644, 5.599], [2.143, 3.384, 5.863], [7.676, 8.526, 6.029], [5.615, 3.677, 7.644], [6.231, 4.824, 5.399], [2.024, 1.841, 5.36], [5.109, 6.588, 9.365], [8.768, 2.4, 10.487], [0.423, 7.21, 5.143], [0.58, 5.734, 7.192], [1.295, 9.807, 5.427], [1.266, 4.502, 5.034], [0.193, 8.676, 5.867], [6.648, 7.176, 13.806], [5.722, 5.421, 10.382], [7.809, 1.558, 9.524], [9.791, 5.781, 11.599], [5.878, 1.415, 11.899], [4.482, 2.177, 12.116], [2.949, 1.913, 11.642], [9.148, 6.91, 22.131], [0.782, 8.844, 15.218], [7.398, 9.663, 23.905], [5.651, 8.374, 23.525], [3.99, 0.329, 20.28], [2.153, 4.391, 21.941], [3.834, 8.323, 19.921], [3.902, 1.98, 23.964], [3.861, 6.467, 16.521], [3.879, 3.005, 20.154], [2.322, 2.915, 18.094], [9.155, 3.132, 23.529], [0.4, 0.547, 22.431], [5.656, 4.382, 21.945], [0.404, 1.981, 23.958], [5.651, 0.216, 18.171], [3.937, 5.548, 20.296], [9.125, 2.794, 17.963], [9.149, 8.375, 23.524], [9.128, 9.337, 19.798], [3.896, 9.665, 23.899], [7.4, 7.223, 23.952], [0.744, 0.794, 16.473], [9.087, 7.929, 18.218], [2.214, 5.617, 18.456], [5.694, 8.019, 18.108], [7.4, 5.792, 22.425], [7.404, 1.554, 18.531], [7.32, 0.308, 20.204], [4.444, 3.906, 15.96], [5.67, 9.39, 19.782], [1.917, 8.269, 17.946], [2.061, 9.41, 19.853], [3.897, 7.225, 23.951], [3.9, 4.42, 23.897], [2.144, 4.155, 19.863], [0.34, 1.463, 18.382], [0.396, 9.666, 23.896], [3.899, 5.794, 22.425], [7.404, 6.727, 18.512], [7.339, 5.52, 20.216], [7.404, 1.978, 23.966], [3.901, 0.547, 22.437], [0.402, 4.421, 23.893], [0.314, 6.748, 18.444], [5.654, 9.633, 21.947], [2.151, 6.913, 22.127], [5.655, 3.129, 23.532], [2.153, 1.661, 22.143], [7.363, 8.248, 20.028], [5.65, 6.907, 22.135], [0.392, 0.293, 20.201], [2.148, 9.637, 21.941], [9.152, 4.386, 21.942], [2.153, 3.132, 23.527], [5.653, 1.658, 22.15], [3.93, 6.815, 18.583], [0.424, 2.965, 19.864], [9.151, 1.661, 22.145], [7.402, 0.544, 22.438], [0.396, 5.5, 20.244], [9.139, 5.419, 18.386], [5.488, 5.47, 18.335], [2.149, 8.377, 23.521], [0.698, 3.567, 15.432], [5.661, 4.122, 19.862], [0.399, 5.796, 22.419], [7.405, 4.419, 23.9], [9.144, 9.636, 21.945], [9.204, 4.075, 19.847], [3.919, 1.624, 18.701], [0.401, 7.225, 23.947], [2.238, 0.322, 18.405], [0.397, 8.248, 20.008], [5.703, 9.844, 16.018], [9.106, 0.656, 14.091], [6.666, 8.297, 15.017], [3.519, 9.986, 15.913], [8.513, 3.192, 14.575], [7.276, 5.642, 16.621], [2.243, 4.607, 16.401], [5.4, 5.424, 16.069], [9.104, 0.276, 18.347], [5.655, 5.939, 14.305], [9.301, 4.498, 16.216], [5.657, 10.348, 12.163], [0.44, 5.971, 16.604], [2.264, 3.345, 11.207], [5.646, 2.703, 18.33], [7.477, 2.964, 20.004], [8.322, 4.632, 12.373], [1.774, 9.67, 16.434], [9.446, 8.685, 13.59], [0.362, 2.044, 13.89]]}, "structure_after_r2SCAN": {"cell_angstrom": [10.5, 10.5, 29.0], "elements": "O O Si O Si O O O O O Si Si O O O O O O O Si O O Si O O O O O Si O O O O Si O Si O Si O O Si O O O Si O O O Si O Si Si Si Si Si O O O O O O O O O Si Si Si Si O Si O Si O O O Hf O O O O O O O Hf Hf O O O O O Hf Hf O O O O O O Hf Hf O O Hf O Hf O O Hf Hf O Hf Hf O O Hf O Hf O O Hf O O O O O O Hf O Hf O O Hf O O O Hf O Hf Hf O O Hf Hf O O O Ho O O O O O Ho Nb O O Ho O O O O O Ho Nb Ho Ho", "tags": "1110110010000111110001001100101010111010100110110100000000110000011111112122121211122221112122111121111112211221122212222121222211221112112221121111111111111111111111", "positions_angstrom": [[4.418, 4.821, 10.875], [10.328, 4.079, 9.26], [1.813, 0.601, 9.276], [2.556, 7.418, 8.504], [10.31, 2.815, 10.302], [6.946, 2.477, 12.716], [2.048, 0.667, 7.677], [3.734, 3.728, 5.743], [1.449, 9.584, 9.628], [0.396, 8.59, 7.459], [4.088, 7.032, 8.153], [5.14, 9.681, 6.624], [4.251, 5.845, 7.066], [2.012, 1.403, 12.88], [6.211, 8.184, 12.7], [7.107, 1.931, 15.426], [0.408, 7.218, 9.786], [0.743, 8.035, 12.338], [7.866, 5.01, 7.354], [4.957, 4.532, 6.428], [5.914, 10.472, 7.826], [8.23, 0.044, 9.057], [1.022, 4.642, 8.317], [4.654, 8.32, 7.363], [6.353, 1.588, 10.249], [6.466, 9.045, 10.113], [7.579, 8.41, 7.655], [7.849, 2.363, 8.093], [7.93, 2.262, 14.041], [9.134, 9.117, 5.582], [10.399, 3.322, 11.79], [1.551, 3.405, 7.405], [6.879, 4.41, 9.688], [1.189, 8.236, 8.807], [8.451, 9.387, 11.938], [0.588, 6.777, 11.366], [6.744, 5.959, 11.523], [7.139, 3.821, 8.174], [2.02, 5.932, 11.589], [9.204, 5.132, 5.211], [2.81, 4.809, 10.748], [6.347, 9.361, 5.549], [3.873, 10.435, 5.951], [2.324, 4.978, 9.209], [6.898, 9.253, 11.693], [7.524, 7.031, 5.468], [8.444, 6.99, 13.872], [0.583, 1.572, 9.672], [2.306, 0.413, 6.093], [3.013, 1.015, 10.281], [7.704, 5.474, 5.806], [7.001, 9.549, 8.649], [0.225, 5.644, 5.599], [2.143, 3.384, 5.863], [7.676, 8.526, 6.029], [5.615, 3.677, 7.644], [6.231, 4.824, 5.399], [2.024, 1.841, 5.36], [5.15, 6.653, 9.327], [8.742, 2.347, 10.442], [0.423, 7.21, 5.143], [0.58, 5.734, 7.192], [1.295, 9.807, 5.427], [1.266, 4.502, 5.034], [0.193, 8.676, 5.867], [6.87, 7.388, 13.928], [5.773, 5.55, 10.36], [7.777, 1.518, 9.466], [9.808, 5.897, 11.703], [5.947, 1.563, 11.822], [4.483, 2.075, 12.14], [2.946, 1.878, 11.679], [9.099, 8.012, 21.233], [0.93, 9.717, 14.667], [7.349, 10.765, 23.007], [5.602, 9.476, 22.627], [3.94, 1.467, 19.413], [2.103, 5.492, 21.044], [3.793, 9.365, 19.16], [3.853, 3.082, 23.066], [3.966, 7.036, 15.721], [3.899, 4.128, 19.184], [2.115, 3.811, 17.385], [9.105, 4.234, 22.631], [0.35, 1.648, 21.533], [5.607, 5.484, 21.047], [0.355, 3.082, 23.06], [5.55, 1.252, 17.342], [3.727, 6.674, 19.429], [9.132, 3.776, 17.193], [9.1, 9.477, 22.626], [9.04, 10.356, 18.871], [3.846, 10.766, 23.001], [7.35, 8.325, 23.054], [0.851, 1.707, 15.753], [9.018, 8.963, 17.245], [2.08, 6.559, 17.477], [5.493, 9.105, 17.283], [7.351, 6.893, 21.527], [7.41, 2.543, 17.582], [7.282, 1.337, 19.314], [3.976, 4.328, 15.475], [5.589, 10.448, 18.942], [2.107, 9.204, 17.095], [2.08, 10.458, 18.989], [3.848, 8.327, 23.053], [3.851, 5.522, 22.999], [2.064, 5.206, 18.995], [0.338, 2.574, 17.583], [0.346, 10.768, 22.998], [3.849, 6.896, 21.527], [7.35, 7.734, 17.43], [7.364, 6.581, 19.287], [7.355, 3.08, 23.068], [3.851, 1.648, 21.539], [0.352, 5.523, 22.995], [0.274, 7.802, 17.496], [5.605, 10.735, 21.049], [2.102, 8.015, 21.229], [5.605, 4.231, 22.634], [2.104, 2.763, 21.245], [7.295, 9.275, 19.033], [5.6, 8.009, 21.237], [0.442, 1.394, 19.302], [2.098, 10.738, 21.043], [9.103, 5.488, 21.044], [2.104, 4.234, 22.629], [5.604, 2.759, 21.252], [3.791, 7.854, 17.726], [0.324, 4.06, 19.127], [9.102, 2.763, 21.247], [7.352, 1.646, 21.54], [0.36, 6.619, 19.363], [9.205, 6.487, 17.444], [5.393, 6.552, 17.628], [2.1, 9.479, 22.623], [0.584, 4.379, 14.872], [5.731, 5.138, 19.019], [0.35, 6.898, 21.522], [7.355, 5.521, 23.002], [9.095, 10.738, 21.047], [9.123, 5.159, 18.939], [3.899, 2.729, 17.742], [0.351, 8.327, 23.049], [2.409, 1.23, 17.471], [0.364, 9.349, 18.977], [5.843, 10.425, 15.466], [9.094, 1.192, 13.83], [6.835, 8.405, 15.25], [3.803, 10.707, 15.08], [8.573, 3.773, 14.007], [7.206, 5.841, 16.271], [2.096, 5.698, 15.408], [5.282, 5.612, 15.764], [9.073, 1.276, 17.466], [5.924, 6.052, 14.071], [9.235, 5.491, 15.322], [6.109, 10.561, 12.353], [0.348, 7.112, 15.574], [2.402, 3.343, 11.242], [5.664, 3.849, 17.335], [7.429, 3.984, 19.13], [8.304, 4.526, 11.797], [2.046, 10.665, 15.651], [9.774, 8.81, 13.489], [0.366, 2.539, 13.729]]}, "notes_on_the_results": {"known_limit": "Where our DFT code holds a lanthanide's 4f shell in the core, it uses pslibrary's PAW files with an added f projector. That projector was set by agreement with VASP, so a repeat in VASP isn't wholly independent. "}, "run_times": ["melt and quench of 2 cells with the learned potential PET-MAD, 64 runs (166 atoms): 2,017 to 4,886 s each on 4 vCPUs (AMD EPYC, Intel Xeon).", "r²SCAN relaxation in our DFT code, 128 runs (166 atoms): 128 to 1,450 s each on 16 vCPUs (AMD EPYC, Intel Xeon).", "HSE06 single point in our DFT code, 4 runs (166 atoms): 413 to 630 s each on 16 vCPUs (AMD EPYC)."]}